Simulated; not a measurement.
{"formula": "K4Er3ScO8", "space_group": "R-3m", "property": "point defect", "of": {"defect": "Cr on Sc's site"}, "method": {"name": "DD-RSH-CAM supercell at one k-point, with the atoms held where r²SCAN left them after a search in PBEsol, and corrected for its size", "program": "VASP 6.6.1, with our DFT code for the band gap and the permittivities, and pydefect 0.10.1 for the correction", "known_error": "Only four levels of V to Ni in semiconductors were checked, which were 0.5 eV from measured ones on average and up to 1.2."}, "notes": ["Charges from +3 to −3 were calculated, in a supercell of 64 atoms whose images lie 9.9 Å apart. There, at one mean-value k-point, away from Γ, VASP relaxed 39 defect structures with PBEsol, and then, with r²SCAN, the best at each charge that the defect held. A relaxation stops, often at its first step in the second functional, once it is predicted to gain under 4 meV more in the first or 8 meV in the second, and that gain is counted. One that runs out of steps may have up to 50 meV left. The size correction (after Kumagai and Oba) uses a static permittivity of 8.7 to 18.5 by axis.", "Only the nearest neighbours are listed, so longer bonds may be left out.", "The remaining notes are on the crystal's structure and ground state.", "Er is calculated as trivalent, with its 4f electrons held in the core, so their moment and levels are left out. Its PAW file is pslibrary's, regenerated with an added f projector that was set by agreement with VASP.", "The gap in r²SCAN is usually too narrow, but the 4f levels that are left out, above all Pr's and Tb's, can really lie inside a wide gap, and make the real one narrower still."], "caution": "Some of these results are doubtful; see the notes after them.", "structure": {"cell": {"a": 6.724, "c": 18.493}, "sites": [["K", "3a", 0, 0, 0], ["K", "9e", 0.5, 0, 0], ["Er", "9d", 0.5, 0, 0.5], ["Sc", "3b", 0, 0, 0.5], ["O", "6c", 0, 0, 0.2285], ["O", "18h", 0.1617, 0.8383, 0.5607]], "relaxed_in": "r²SCAN", "starting_structure": "a calculated one from the Alexandria database"}, "values": {"host_band_gap_eV": 7.31, "stable_charges": [2, 1, 0, -1, -2], "transition_levels": [{"charges": "+2/+1", "above_valence_band_eV": 0.47, "below_conduction_band_eV": 6.84}, {"charges": "+1/0", "above_valence_band_eV": 1.64, "below_conduction_band_eV": 5.67}, {"charges": "0/-1", "above_valence_band_eV": 5.08, "below_conduction_band_eV": 2.23}, {"charges": "-1/-2", "above_valence_band_eV": 7.15, "below_conduction_band_eV": 0.16}]}, "ground_state": {"method": "r²SCAN", "program": "our DFT code", "energy_above_hull_meV_per_atom": 11, "magnetic_order_without_4f_moments": "none"}, "notes_on_the_results": {"notes": ["VASP then ran DD-RSH-CAM on seven of the defect's structures and on the perfect cell, with the atoms held. Those are the states that were stable in r²SCAN or might become so, with any other spin that lay lowest in PBEsol but that neither of the two could hold, and the hybrid hasn't tested any other charge. The valence-band top is the perfect cell's highest level, moved by r²SCAN's step from its k-point to the true top, and the gap of 7.3 eV is DD-RSH-CAM's by our DFT code. The 4f electrons of Er are held in the core, so any band edge, level or trapping that they would bring is left out. DD-RSH-CAM's share of exact exchange falls from 100% at short range to 29% at long range, which is the inverse of the crystal's electronic permittivity, and is half way between at 0.3 Å.", "As the Fermi level rises through the gap, the defect's charge goes from +2 to +1, then 0, then −1, then −2. (+2/+1) lies 0.47 eV above the valence-band top and 6.84 eV below the conduction-band bottom. (+1/0) lies 1.64 eV above the valence-band top and 5.67 eV below the conduction-band bottom. (0/−1) lies 5.08 eV above the valence-band top and 2.23 eV below the conduction-band bottom. (−1/−2) lies 7.15 eV above the valence-band top and 0.16 eV below the conduction-band bottom.", "Counting from the valence-band top, the study from r²SCAN's energies, in HSE06's gap of 5.5 eV, has (+3/+2) at 0.61 eV; (+2/+1) at 1.06 eV; (+1/0) at 1.74 eV; (0/−1) at 4.46 eV; (−1/−2) at 5.49 eV. That puts (+3/+2) 4.89 eV, (+2/+1) 4.44 eV, (+1/0) 3.76 eV, (0/−1) 1.04 eV and (−1/−2) 0.01 eV below HSE06's conduction-band bottom.", "At a charge of +2, with one unpaired electron and 73% of the atoms' spin on one Cr, it has 6 O at 1.85 to 2.12 Å, where Sc had 6 O at 2.19 Å. At a charge of +1, with two unpaired electrons and 89% of the atoms' spin on one Cr, it has 6 O at 1.97 to 2.12 Å, where Sc had 6 O at 2.19 Å. At a charge of 0, with three unpaired electrons and 98% of the atoms' spin on one Cr, it has 6 O at 2.12 Å, where Sc had 6 O at 2.19 Å. At a charge of −1, with four unpaired electrons and 98% of the atoms' spin on one Cr, it has 6 O at 2.13 to 2.39 Å, where Sc had 6 O at 2.19 Å. At a charge of −2, with five unpaired electrons and 97% of the atoms' spin on one Cr, it has 6 O at 2.44 Å, where Sc had 6 O at 2.19 Å.", "In DD-RSH-CAM some of the charge is in a band at a charge of −3, so that state is left out.", "At a charge of +3, DD-RSH-CAM leaves a force of 1.2 eV/Å, net of any in the perfect cell, on an atom of a localised state that misses being stable by 0.31 eV, so that state might gain up to some tenths of an eV by relaxing.", "At a charge of +3 and +1 at least one starting structure didn't settle, or rearranged the whole cell, and is left out. Where Cr has a partly filled d or f shell, its levels are less sure, since its structures and spins come from semilocal functionals, and a hybrid too can misplace such a shell. That near the conduction-band bottom, and at so high a charge, (−1/−2) may not lie in the gap at all, given the error of the correction for the cell's size.", "In the study in r²SCAN, the last electron at a charge of −2 is bound hardly more deeply, if at all, than one that traps itself in the perfect crystal, which gains 0.35 eV with its self-interaction avoided. So it may belong or pass to the host, and that charge may not be stable. In our tests on nine oxides of Zn, Cd or main-group metals, DD-RSH-CAM's gap was always wider than the measured one, by 0.7 eV on average. So this gap may be too wide, and levels may lie nearer one edge or both than is given."]}, "run_times": {"this_property": ["Our DFT code, r²SCAN DFPT permittivity and Born charges with their ground state (16 atoms, 50 k-points, 72-point k-mesh for the field's response in a reduced basis): 2.5 min on 16 vCPUs (Intel Xeon).", "Our DFT code, RPA@r²SCAN dielectric matrix at one q-point with its ground state (16 atoms, 4 k-points, 1,007 empty bands, 150 eV screening cutoff): 19 s on 16 vCPUs (Intel Xeon).", "Our DFT code, DD-RSH-CAM single point (16 atoms, 25 k-points): 25 s on 16 vCPUs (Intel Xeon).", "Our DFT code, DD-RSH-CAM's screened stand-in single point with band energies (16 atoms, 25 k-points, bands at 1 k-point): 61 s on 16 vCPUs (Intel Xeon).", "Our DFT code, r²SCAN single point (16 atoms, 50 k-points): 3 s on 4 vCPUs (AMD EPYC).", "Our DFT code, HSE06 single point with band energies (16 atoms, 25 k-points, bands at 1 k-point): 52 s on 16 vCPUs (Intel Xeon).", "Our DFT code, r²SCAN single point with band energies (16 atoms, 108 k-points, bands at 4 k-points): 19 s on 4 vCPUs (Intel Xeon).", "Our DFT code, r²SCAN DFPT Γ-point phonons, permittivity and Born charges with their ground state (16 atoms, 50 k-points, 72-point k-mesh for the field's response in a reduced basis): 8.0 min on 16 vCPUs (Intel Xeon).", "pydefect, finite-size charge corrections, 42 runs: 2 to 3 s each on 4 vCPUs, summing to 93 s.", "Its runs, timed or not, include those on the perfect crystal, and the semilocal search for the defect's structures."]}}